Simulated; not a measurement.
{"formula": "BaCoRuAs2", "space_group": "I-4m2", "property": "relaxed structure and formation energy", "method": {"name": "r²SCAN", "program": "dft", "known_error": "On compounds other than oxides and halides in our tests, it missed measured formation enthalpies by 0.06 eV per atom and volumes by 1.6% on average. Its competing phases and elements may have used any of our builds. Put on one zero, their energies agreed within 0.13 meV per atom in nine of ten, but about one magnetic run in fifty ended in another state."}, "notes": ["A learned potential took the relaxation's first steps, and DFT finished it. No distortion of lower symmetry was looked for, except any that an order of spins or orbitals brings, so the crystal may be unstable against one.", "The hull is built from a list of measured and predicted phases of these elements, in the same method. Most of those were relaxed by a learned potential and then loosely by DFT, which in a few left the potential's cell as it was.", "In our tests the cohesive energies of 22 transition metals missed by 0.4 eV per atom on average, and a compound carries its elements' errors in proportion.", "The states at the Fermi level are averaged over about 0.1 eV.", "Our list of phases has no other structure of this formula, so none was compared.", "r²SCAN puts the magnetic metals Cr, Fe and Co too low in energy beside many of their compounds, so one that has been made can seem unstable, most of all where that element is among its competing phases. In our tests, the formation energies of CoSb, Co₂P, Zr₂Co, HfCo₂, FeGe, FeSi and Cr₃Si lay about 0.1 to 0.2 eV per atom above measured ones, but those of Pt's alloys with Cr or Fe (CrPt₃, FePt, FePt₃ and Fe₃Pt) lay about as far below."], "values": {"formation_energy_eV_per_atom": -0.709, "energy_above_hull_meV_per_atom": 13, "cohesive_energy_eV_per_atom": 4.47, "band_gap_eV": 0.0, "states_at_fermi_level_per_eV_per_atom": 0.44, "unenhanced_sommerfeld_coefficient_mJ_per_K2_per_mol_of_atoms": 1.03, "density_g_per_cm3": 7.24, "volume_Å3_per_atom": 20.51, "magnetic_order": "none", "dimensions_of_bonding": 3, "is_polar": false, "nearest_neighbours_Å": {"Co–As": 2.37, "Ru–As": 2.37, "Ba–As": 3.42}, "neighbours": {"Ba": "8 As at 3.42 Å [BaAs₈ cube]", "Co": "4 As at 2.37 Å and 4 Ru at 2.82 Å [CoAs₄ tetrahedron, angles 107 to 114°]", "Ru": "4 As at 2.37 Å and 4 Co at 2.82 Å [RuAs₄ tetrahedron, angles 107 to 114°]", "As": "2 Co at 2.37 Å, 2 Ru at 2.37 Å and 4 Ba at 3.42 Å"}, "shortest_distances_of_other_pairs_Å": {"Ba–Co": 3.79, "Ba–Ru": 3.79, "Ba–Ba": 3.99, "Co–Co": 3.99, "Ru–Ru": 3.99}, "lowest_mixture_of_other_formulas": [{"formula": "BaCo2As2", "space_group": "I4/mmm", "share_of_atoms": 0.5, "formation_energy_eV_per_atom": -0.632, "structure_is_from": "the Materials Project"}, {"formula": "BaRu2As2", "space_group": "I4/mmm", "share_of_atoms": 0.5, "formation_energy_eV_per_atom": -0.813, "structure_is_from": "the Materials Project"}], "energy_above_that_mixture_meV_per_atom": 13}, "structure": {"cell": {"a": 3.985, "c": 12.912}, "sites": [["Ba", "2a", 0, 0, 0], ["Co", "2c", 0, 0.5, 0.25], ["Ru", "2d", 0, 0.5, 0.75], ["As", "4e", 0, 0, 0.3494]], "relaxed_in": "r²SCAN", "before_relaxation": {"source": "a calculated one, made by putting other elements into a structure from the Materials Project or the Crystallography Open Database and relaxing it with the learned potential PET-OMat", "space_group": "I-4m2", "cell": {"a": 4.033, "c": 12.866}, "sites": [["Ba", "2a", 0, 0, 0], ["Co", "2c", 0, 0.5, 0.25], ["Ru", "2d", 0, 0.5, 0.75], ["As", "4e", 0, 0, 0.3503]]}}, "notes_on_the_results": {"notes": ["Through its 8 As, Ba shares faces with 4 Ba, edges with 4 Ba, 4 Co and 4 Ru, and corners with 8 Co and 8 Ru. Through its 4 As, Co shares edges with 4 Ba and 4 Ru, and corners with 8 Ba and 4 Co (Co–As–Co 114°). Through its 4 As, Ru shares edges with 4 Ba and 4 Co, and corners with 8 Ba and 4 Ru (Ru–As–Ru 114°).", "The formation energy is relative to bcc Ba, ferromagnetic fcc Co (lower in r²SCAN than its usual form), hcp Ru and black As (not its usual form).", "No lower state came from starting with parallel or opposed spins."]}, "run_times": {"relaxation_and_ground_state": ["r²SCAN single point, 10 runs: from 11 s (5 atoms, 400 k-points, light settings) to 49 s (10 atoms, 200 k-points, spin-polarised, light settings) on 4 vCPUs (AMD EPYC), summing to 3.6 min.", "r²SCAN single point (10 atoms, 288 k-points, spin-polarised, light settings): 27 s on 16 vCPUs (AMD EPYC).", "r²SCAN relaxation (5 atoms, 400 k-points, 5 steps): 16 s on 4 vCPUs (AMD EPYC).", "r²SCAN single point with band energies (5 atoms, 400 k-points, bands at 210 k-points): 38 s on 4 vCPUs (AMD EPYC).", "Together these used 25 vCPU-minutes."]}}